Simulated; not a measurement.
{"material": "amorphous SiO₂/largely crystalline HfO₂ with an oxide layer of 50% Sm and 50% V", "family": "dipole layers between amorphous silica and largely crystalline hafnia", "design": {"dopant": "Sm", "codopant": "V", "share": 50}, "added_cations_1e14_per_cm2": {"Sm": 3.63, "V": 3.63}, "method": "Learned potentials made this structure. NEP89 quenched the two films, and PET-MAD relaxed them, and then, with every mass set to 25 u, melted the middle of the stack at 5000 K, held it at 3200 K for 4.5 ps, cooled it to 1400 K in 9 ps and then to 100 K, and relaxed it. r²SCAN in our DFT code at 500 eV (PAW, Γ point, dipole correction) then relaxed it for up to 12 steps, towards 0.12 eV/Å. Atoms tagged 0 stayed where the potentials put them, and those tagged 2 moved as one body. The undoped stacks' and crystalline oxides' values were calculated beforehand in our DFT code, with the same PAW files. A threshold shift is the vacuum step of a blank, which is the same stack with a layer of HfO₂, less this stack's. The learned potential is poor for open 4f shells, so it melted Y in place of Sm, and only the DFT relaxation tells the two apart. There Sm is trivalent, with its 4f electrons held in the core, so their levels are left out of the gap.", "check_against_measurements": "This method missed its check: for six elements, differences between mean shifts were 0.32 V off, where 0.25 was allowed and predicting no change gives 0.44. That supports a large change's direction, and not its size. The other quantities are unchecked. No measured shift was compared for Sm. No measured shift was compared for V.", "limits": "There is no silicon channel, gate metal or fixed charge, and the layer was put at the interface by hand. The potentials have no explicit long-range electrostatics. PET-MAD's energies favour large dipoles more than r²SCAN's do, so it probably exaggerates differences between layers. The slab's free faces can set its gap. The melt's height is fixed by an assumed volume for each oxide, which the added thickness mostly repeats.", "note": "This is one small glass. Its step scatters from glass to glass by 0.6 to 1.2 V, depending on the layer, so only the mean of many is a prediction. A state's shares are as our DFT code divides it among the atoms, and another division would give other shares.", "caution": "Some of these results are doubtful; see the notes after them.", "zero_of_the_shifts": "The blank only adds HfO₂ to HfO₂, which should shift nothing, yet its vacuum step lies 0.26 ± 0.05 V from that of the stack with no layer, for an unknown cause. So the zero of these shifts is unsure by about that much, and those from the blank were mostly more negative than the measured ones. This layer's mean shift is negative from the blank and positive from the stack with no layer, so the calculation doesn't show which way it moves a threshold.", "threshold_shift_of_all_cells_V": {"mean": -0.241, "standard_error": 0.066, "cells": 127, "mean_from_the_stack_with_no_layer": 0.026}, "r2SCAN": {"vacuum_step_hafnia_less_silica_eV": -1.162, "slab_gap_eV": 2.601, "highest_filled_state_shares": {"O": 0.94, "Si": 0.03, "Hf": 0.0, "V": 0.01, "Sm": 0.02}, "lowest_empty_state_shares": {"O": 0.25, "Si": 0.01, "Hf": 0.02, "V": 0.72, "Sm": 0.01}, "threshold_shift_V": -0.104, "largest_force_left_eV_per_angstrom": 0.079, "dopants": {"Sm": {"effective_coordination_number": 4.97, "oxygen_bond_angstrom": 2.314, "share_of_its_oxygens_on_Si": 0.14, "share_of_its_oxygens_on_Hf": 0.48}, "V": {"effective_coordination_number": 3.68, "oxygen_bond_angstrom": 1.712, "share_of_its_oxygens_on_Si": 0.2, "share_of_its_oxygens_on_Hf": 0.27}}, "Si_O_Si_bridges": 45, "oxygens_on_one_Si": 6, "O_O_bonds": 0}, "structure_from_the_learned_potentials": {"cell_angstrom": [10.5, 10.5, 30.0], "elements": "O O Si O O O O O O Si Si O Si Si Si O O O Si O O O Si O O O Si Si O O Si O O O Si O Si O O Si O O O O O Si O Si O Si Si O O Si Si Si O O O O O Si O O O O Si Si O O O O Hf O O Hf Hf O O Hf O O O Hf O O O O O O O O O Hf O O O Hf Hf O O Hf O Hf O O Hf O Hf O Hf O O O Hf O Hf Hf O O O O O Hf Hf O Hf Hf Hf Hf O O O O O O Hf O O O O Hf O O V Sm Sm Sm O O O O O O O O V O Sm O O O O O V O V O", "tags": "011110111000001011111011111000010110111000100010011000110110111011010101211221211111222112112222112221111222212121111222221121121111112211222222111111111111111111111111", "positions_angstrom": [[4.499, 5.243, 8.271], [1.897, 2.596, 10.058], [6.711, 4.778, 11.75], [6.311, 8.342, 13.313], [2.14, 7.322, 10.28], [5.368, 9.921, 8.101], [6.183, 5.709, 12.959], [9.077, 0.102, 10.05], [10.337, 6.234, 10.464], [0.792, 3.009, 8.922], [7.914, 2.068, 6.647], [8.447, 5.785, 8.781], [2.76, 0.124, 5.907], [0.438, 2.083, 6.137], [8.735, 6.268, 10.278], [2.792, 8.955, 5.494], [3.095, 5.966, 13.304], [8.26, 7.856, 10.408], [2.491, 7.436, 13.256], [8.248, 5.244, 11.456], [0.101, 8.844, 10.922], [0.823, 3.657, 5.752], [3.488, 8.126, 10.688], [6.057, 1.205, 10.119], [8.431, 9.59, 12.381], [8.199, 1.977, 11.526], [1.594, 2.389, 11.665], [3.788, 9.513, 8.295], [1.086, 4.467, 8.203], [6.609, 2.054, 5.642], [2.963, 7.455, 6.324], [4.675, 7.154, 10.189], [4.731, 3.863, 6.017], [6.227, 3.23, 12.043], [4.671, 5.553, 9.872], [4.02, 1.155, 5.489], [3.264, 4.553, 12.551], [0.994, 7.241, 12.669], [3.406, 8.38, 12.289], [8.201, 5.135, 7.324], [9.337, 1.757, 5.894], [6.716, 5.608, 6.755], [0.18, 1.601, 11.711], [8.079, 3.522, 7.352], [2.84, 0.066, 7.526], [6.01, 0.874, 8.517], [6.15, 5.062, 10.25], [5.057, 2.26, 6.175], [9.622, 5.495, 6.554], [9.456, 1.582, 10.651], [6.624, 1.72, 11.568], [3.342, 8.028, 7.802], [1.396, 0.926, 5.447], [5.08, 5.308, 6.742], [0.755, 7.381, 11.082], [6.268, 6.891, 14.116], [7.493, 1.018, 7.838], [2.398, 1.518, 12.807], [4.161, 3.7, 13.55], [1.676, 6.366, 6.341], [3.729, 4.81, 10.978], [7.104, 9.748, 13.303], [9.823, 2.785, 9.614], [4.261, 6.503, 5.944], [3.55, 9.537, 9.902], [7.552, 6.678, 15.078], [0.707, 5.04, 6.691], [9.036, 9.213, 10.924], [0.707, 1.94, 7.719], [1.766, 3.874, 12.328], [5.08, 1.998, 7.788], [6.284, 0.575, 12.705], [9.048, 4.726, 23.014], [7.405, 7.808, 18.771], [9.102, 2.312, 20.522], [3.797, 2.139, 24.12], [7.297, 2.14, 24.122], [3.662, 5.06, 18.874], [5.546, 6.088, 24.495], [2.076, 8.967, 19.179], [2.1, 7.484, 20.558], [5.579, 7.54, 20.567], [9.028, 4.97, 20.824], [9.023, 9.041, 19.264], [0.293, 8.862, 22.738], [9.05, 3.284, 24.544], [3.796, 8.862, 22.735], [7.695, 3.329, 14.748], [8.868, 9.613, 17.201], [3.801, 6.14, 22.536], [4.988, 6.801, 15.072], [3.918, 7.69, 18.656], [7.291, 8.86, 22.737], [9.041, 9.974, 23.021], [7.295, 6.142, 22.536], [9.042, 0.84, 24.494], [2.015, 2.295, 20.721], [0.27, 6.398, 20.419], [5.544, 9.978, 23.024], [7.301, 3.612, 22.728], [2.046, 3.281, 24.538], [0.299, 1.192, 20.463], [5.495, 2.265, 20.589], [5.444, 3.676, 18.981], [5.304, 4.215, 16.957], [0.297, 6.142, 22.535], [5.549, 4.728, 23.013], [5.546, 0.843, 24.5], [0.294, 7.385, 24.124], [9.017, 10.298, 20.878], [3.795, 7.386, 24.124], [3.784, 10.196, 18.961], [9.041, 8.53, 24.549], [5.589, 4.982, 20.675], [9.073, 3.795, 19.042], [2.074, 4.978, 20.9], [7.344, 6.396, 20.377], [0.295, 2.138, 24.118], [2.045, 6.086, 24.491], [3.799, 3.61, 22.726], [2.045, 0.839, 24.491], [0.293, 0.891, 22.535], [6.0, 9.146, 16.998], [7.268, 1.269, 20.408], [7.292, 7.386, 24.125], [3.71, 2.541, 18.847], [2.022, 3.714, 19.283], [2.045, 9.973, 23.019], [5.558, 9.047, 19.146], [3.848, 6.386, 20.401], [0.163, 7.784, 18.891], [7.269, 2.732, 18.874], [2.047, 10.233, 20.869], [0.331, 10.286, 19.021], [3.803, 0.891, 22.537], [2.045, 8.529, 24.547], [3.794, 1.119, 20.412], [0.419, 2.422, 18.633], [7.292, 0.892, 22.538], [0.297, 3.611, 22.724], [5.542, 8.533, 24.553], [2.049, 4.725, 23.013], [9.045, 6.088, 24.493], [5.548, 3.286, 24.539], [1.744, 1.87, 14.462], [4.227, 6.199, 16.901], [5.355, 2.974, 15.162], [8.498, 6.575, 16.88], [7.496, 10.066, 14.856], [2.984, 2.233, 15.491], [7.202, 10.421, 18.915], [1.666, 9.139, 17.125], [10.287, 7.425, 15.871], [2.07, 6.337, 16.76], [8.898, 1.7, 16.458], [9.018, 7.53, 20.741], [7.124, 10.323, 16.575], [2.332, 8.117, 14.703], [0.13, 0.467, 16.958], [6.204, 1.216, 16.471], [0.349, 4.98, 18.977], [0.25, 2.903, 14.817], [1.143, 0.426, 15.008], [7.616, 5.289, 18.689], [1.39, 7.73, 16.126], [5.535, 10.247, 20.867], [9.115, 3.128, 15.597], [9.205, 4.348, 16.842]]}, "structure_after_r2SCAN": {"cell_angstrom": [10.5, 10.5, 30.0], "elements": "O O Si O O O O O O Si Si O Si Si Si O O O Si O O O Si O O O Si Si O O Si O O O Si O Si O O Si O O O O O Si O Si O Si Si O O Si Si Si O O O O O Si O O O O Si Si O O O O Hf O O Hf Hf O O Hf O O O Hf O O O O O O O O O Hf O O O Hf Hf O O Hf O Hf O O Hf O Hf O Hf O O O Hf O Hf Hf O O O O O Hf Hf O Hf Hf Hf Hf O O O O O O Hf O O O O Hf O O V Sm Sm Sm O O O O O O O O V O Sm O O O O O V O V O", "tags": "011110111000001011111011111000010110111000100010011000110110111011010101211221211111222112112222112221111222212121111222221121121111112211222222111111111111111111111111", "positions_angstrom": [[4.499, 5.243, 8.271], [1.938, 2.524, 9.972], [6.714, 4.722, 11.685], [6.461, 8.339, 13.067], [2.202, 7.272, 10.251], [5.368, 9.921, 8.101], [6.093, 5.697, 12.794], [9.077, 0.107, 9.93], [10.362, 6.231, 10.487], [0.792, 3.009, 8.922], [7.914, 2.068, 6.647], [8.447, 5.785, 8.781], [2.76, 0.124, 5.907], [0.438, 2.083, 6.137], [8.765, 6.272, 10.267], [2.792, 8.955, 5.494], [2.902, 5.846, 13.243], [8.295, 7.858, 10.382], [2.531, 7.392, 13.206], [8.229, 5.245, 11.416], [0.158, 8.857, 10.713], [0.823, 3.657, 5.752], [3.561, 8.06, 10.661], [6.053, 1.201, 10.119], [8.568, 9.657, 12.283], [8.228, 1.974, 11.459], [1.633, 2.254, 11.554], [3.788, 9.513, 8.295], [1.086, 4.467, 8.203], [6.609, 2.054, 5.642], [2.963, 7.455, 6.324], [4.753, 7.083, 10.182], [4.731, 3.863, 6.017], [6.272, 3.185, 12.117], [4.667, 5.484, 9.862], [4.02, 1.155, 5.489], [3.156, 4.471, 12.465], [1.02, 7.408, 12.61], [3.52, 8.273, 12.264], [8.201, 5.135, 7.324], [9.337, 1.757, 5.894], [6.716, 5.608, 6.755], [0.221, 1.462, 11.623], [8.079, 3.522, 7.352], [2.84, 0.066, 7.526], [6.01, 0.874, 8.517], [6.11, 4.861, 10.193], [5.057, 2.26, 6.175], [9.622, 5.495, 6.554], [9.477, 1.55, 10.591], [6.663, 1.7, 11.548], [3.342, 8.028, 7.802], [1.396, 0.926, 5.447], [5.08, 5.308, 6.742], [0.8, 7.412, 11.016], [6.237, 6.928, 13.881], [7.493, 1.018, 7.838], [2.551, 1.365, 12.563], [4.065, 3.621, 13.443], [1.676, 6.366, 6.341], [3.65, 4.775, 10.917], [7.236, 9.74, 13.209], [9.84, 2.813, 9.629], [4.261, 6.503, 5.944], [3.59, 9.489, 9.906], [7.435, 6.596, 14.908], [0.707, 5.04, 6.691], [9.098, 9.225, 10.812], [0.707, 1.94, 7.719], [1.69, 3.721, 12.263], [5.08, 1.998, 7.788], [6.363, 0.569, 12.696], [9.112, 4.71, 22.78], [7.438, 7.791, 18.624], [9.166, 2.289, 20.287], [3.861, 2.123, 23.886], [7.361, 2.124, 23.888], [3.75, 5.025, 18.66], [5.61, 6.072, 24.26], [2.159, 8.953, 18.98], [2.136, 7.464, 20.327], [5.62, 7.518, 20.392], [9.078, 4.949, 20.596], [9.103, 9.0, 19.063], [0.357, 8.847, 22.504], [9.113, 3.268, 24.31], [3.86, 8.846, 22.501], [7.954, 3.171, 14.511], [8.928, 9.464, 16.992], [3.864, 6.124, 22.302], [4.88, 6.979, 14.701], [3.976, 7.672, 18.474], [7.355, 8.845, 22.502], [9.105, 9.959, 22.787], [7.358, 6.126, 22.302], [9.106, 0.824, 24.26], [2.084, 2.285, 20.497], [0.322, 6.362, 20.183], [5.608, 9.962, 22.79], [7.365, 3.596, 22.494], [2.11, 3.266, 24.303], [0.368, 1.174, 20.216], [5.552, 2.252, 20.358], [5.506, 3.658, 18.758], [5.384, 4.168, 16.705], [0.361, 6.127, 22.3], [5.613, 4.712, 22.779], [5.609, 0.827, 24.266], [0.357, 7.369, 23.89], [9.064, 10.29, 20.64], [3.859, 7.37, 23.89], [3.853, 10.173, 18.755], [9.105, 8.514, 24.314], [5.65, 4.962, 20.465], [9.12, 3.763, 18.822], [2.143, 4.965, 20.663], [7.391, 6.368, 20.177], [0.359, 2.123, 23.884], [2.108, 6.07, 24.256], [3.863, 3.594, 22.492], [2.109, 0.824, 24.257], [0.357, 0.875, 22.301], [6.043, 9.017, 16.806], [7.328, 1.246, 20.167], [7.355, 7.37, 23.891], [3.773, 2.509, 18.605], [2.087, 3.689, 19.053], [2.108, 9.958, 22.785], [5.614, 8.998, 18.965], [3.896, 6.353, 20.182], [0.181, 7.704, 18.617], [7.318, 2.701, 18.662], [2.107, 10.228, 20.641], [0.389, 10.24, 18.794], [3.866, 0.875, 22.303], [2.108, 8.513, 24.313], [3.854, 1.118, 20.179], [0.506, 2.388, 18.418], [7.356, 0.876, 22.304], [0.361, 3.596, 22.49], [5.606, 8.517, 24.319], [2.112, 4.71, 22.779], [9.109, 6.072, 24.258], [5.611, 3.27, 24.305], [1.967, 1.564, 14.274], [4.312, 6.218, 16.618], [5.524, 2.843, 14.891], [8.548, 6.635, 16.693], [7.63, 9.995, 14.756], [3.23, 1.825, 15.289], [7.262, 10.401, 18.634], [1.753, 9.065, 16.961], [10.354, 7.397, 15.562], [2.067, 6.201, 16.638], [8.856, 1.68, 16.488], [9.087, 7.511, 20.535], [7.168, 10.228, 16.487], [2.448, 8.012, 14.681], [0.228, 0.417, 16.627], [6.245, 1.103, 16.33], [0.399, 4.934, 18.77], [0.443, 2.455, 14.975], [1.397, 0.074, 14.676], [7.632, 5.246, 18.49], [1.421, 7.625, 16.023], [5.633, 10.239, 20.632], [9.256, 2.992, 15.518], [9.289, 4.314, 16.642]]}, "notes_on_the_results": {"known_limit": "Where our DFT code holds a lanthanide's 4f shell in the core, it uses pslibrary's PAW files with an added f projector. That projector was set by agreement with VASP, so a repeat in VASP isn't wholly independent. "}, "run_times": ["melt and quench of 2 cells with the learned potential PET-MAD, 64 runs (168 atoms): 2,203 to 5,305 s each on 4 vCPUs (AMD EPYC, Intel Xeon).", "r²SCAN relaxation in our DFT code, 128 runs (168 atoms): 153 to 782 s each on 16 vCPUs (AMD EPYC, Intel Xeon).", "HSE06 single point in our DFT code, 4 runs (168 atoms): 536 to 917 s each on 16 vCPUs (AMD EPYC)."]}